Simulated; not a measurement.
{"formula": "K2TlNiF6", "space_group": "R-3", "property": "Bader charges", "method": {"name": "r²SCAN+U (U = 2.4 eV on Ni), with Bader's analysis of the density", "program": "our DFT code", "known_error": "In our tests on over 100 crystals, our DFT code's and VASP's mean charges of an element differed by 0.01 e in the median, and by about 0.3 e at most, in perchlorates, where our DFT code's match a calculation with all the electrons."}, "notes": ["Sites are numbered by element in the order of the structure's list, and are given only where an element's atoms differ by 0.05 e or more.", "A Bader charge is not an oxidation state: in a salt it's usually smaller, and in an alloy it also counts how the atoms share the space.", "Our own script averages the atoms' charges, and gives any maximum of the density on a bond between two like atoms of a non-metal or metalloid to those atoms.", "The values leave out spin–orbit coupling.", "The remaining notes are on the crystal's structure and ground state.", "In our tests on five chlorides and bromides, the gap in r²SCAN with a U was up to 1.5 eV too narrow. We have tested no fluoride, whose gap may be several eV too narrow.", "r²SCAN+U can choose the wrong magnetic order, or give one to a crystal that really has none."], "caution": "The crystal's structure or ground state is in some doubt; see the notes after the results.", "structure": {"cell": {"a": 6.093, "c": 29.726}, "sites": [["K", "6c", 0, 0, 0.1189], ["K", "6c", 0, 0, 0.361], ["Tl", "3a", 0, 0, 0], ["Tl", "3b", 0, 0, 0.5], ["Ni", "6c", 0, 0, 0.2432], ["F", "18f", 0.0207, 0.4448, 0.8693], ["F", "18f", 0.0421, 0.4339, 0.3869]], "relaxed_in": "r²SCAN+U (U = 2.4 eV on Ni)", "starting_structure": "a calculated one from the Open Quantum Materials Database"}, "values": {"mean_charges_e": {"K": 0.9, "Tl": 1.39, "Ni": 1.49, "F": -0.78}, "charges_of_unlike_sites_e": {"Tl1": 0.86, "Tl2": 1.91, "F1": -0.75, "F2": -0.81}, "mean_basin_volumes_Å3": {"K": 19.4, "Tl": 20.6, "Ni": 8.9, "F": 15.2}}, "ground_state": {"method": "r²SCAN+U", "program": "our DFT code", "energy_above_hull_meV_per_atom": 83, "magnetic_order": "antiferromagnetic"}, "notes_on_the_results": {"notes": ["The remaining notes are on the crystal's structure and ground state.", "The crystal's relaxation began in space group I4/m with 10 atoms in the primitive cell, and didn't keep that symmetry.", "Against the structure on which the magnetic orders were first compared, the lowest one's relaxation shifts atoms by up to 0.59 Å."]}, "run_times": {"this_property": ["Our DFT code, r²SCAN+U single point with Bader charges (40 atoms, 60 k-points, spin-polarised): 4.3 min on 16 vCPUs (Intel Xeon)."]}}